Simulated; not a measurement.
{"formula": "LaAgSe2", "space_group": "P2_12_12_1", "property": "refractive index and optical absorption", "method": {"name": "r²SCAN+rVV10 by independent particles, moved to HSE06's gap, without excitons, local fields, phonons or spin–orbit coupling", "program": "dft", "known_error": "In our tests on 54 crystals with direct gaps over 1.2 eV, it missed the refractive index measured below the gap by 3% on average, while Abbe numbers were about a quarter too high, and absorption near the edge was often only half the measured."}, "notes": ["r²SCAN+rVV10 misplaces the f levels of La, so the transitions from or to them are unreliable.", "The onsets share the error of HSE06's gap. In our tests on 80 compounds of Cu or Ag, HSE06 missed the measured gap by 0.35 eV on average, and was usually too narrow.", "The remaining notes are on the crystal's structure and ground state.", "r²SCAN+rVV10 puts Cu's and Ag's filled d levels too high, so such a compound's gap is typically 0.6 to 1.1 eV too narrow, and can close."], "structure": {"cell": {"a": 4.542, "b": 6.735, "c": 14.241}, "sites": [["Ag", "4a", 0.0404, 0.1848, 0.126], ["La", "4a", 0.2469, 0.8163, 0.8746], ["Se", "4a", 0.2435, 0.4901, 0.0188], ["Se", "4a", 0.2474, 0.8778, 0.2277]], "relaxed_in": "r²SCAN+rVV10", "starting_structure": "a guess, made by putting other elements into another crystal's structure, and relaxing or resizing it with learned potentials"}, "values": {"refractive_index_at_long_wavelengths": 2.69, "electronic_permittivity": 7.22, "refractive_index_at_589_nm": 2.97, "refractive_index_at_589_nm_by_polarisation": {"along a": 2.9, "along b": 2.96, "along c": 3.05}, "birefringence_at_long_wavelengths": 0.119, "birefringence_at_589_nm": 0.155, "abbe_number": null, "onset_of_direct_absorption_at_1_per_μm_eV": 2.68, "onset_above_band_gap_eV": 0.31, "onset_of_direct_absorption_at_10_per_μm_eV": 3.01, "direct_absorption_at_589_nm_per_μm": 0, "efficiency_of_an_ideal_solar_cell_0.5_μm_thick_by_direct_absorption_percent": 8.8}, "ground_state": {"method": "r²SCAN+rVV10", "program": "dft", "energy_above_hull_meV_per_atom": 70, "magnetic_order": "none"}, "notes_on_the_results": {"notes": ["Every transition is moved up by 0.42 eV, which makes the least direct gap 2.38 eV, as in HSE06. That is also its band gap.", "The transition across r²SCAN+rVV10's least direct gap, at Γ, is weak: its Kane energy 2|p|²/m is 0.07 eV, as a mean over polarisations (0.00 along a, 0.20 along b and 0.01 along c). That is summed over the 2 transitions within about 0.03 eV of the lowest. The first transition at that point whose mean Kane energy is 1 eV or more lies 0.46 eV higher.", "Direct absorption that is under 1 per μm, but can still matter in a thick piece, begins at the least direct gap of 2.38 eV.", "Some polarisation reaches 1 per μm at 2.66 eV, and at 2.82 eV all of them do, a spread of 0.16 eV. By axis, it is first reached at 2.68 eV along a, 2.82 eV along b and 2.66 eV along c.", "Up to 9 eV, the mean ε₂, smoothed by 0.1 eV, has a peak of 11 at 3.9 eV.", "The mean index rises by 0.3231 from 656 to 486 nm, for an Abbe number of 6.1, which doesn't count, since the crystal absorbs at or near those wavelengths.", "Sunlight (AM1.5G) offers 7.8 mA/cm² above the band gap of 2.38 eV, of which a film 500 nm thick on a mirror, with no reflection at its front, absorbs 4.6. With only the radiative loss of a perfect absorber with that gap, a film's efficiency would be 8.8%.", "The remaining notes are on the crystal's structure and ground state.", "Another structure of this formula, one built by analogy with a form of LaCuSe₂, in space group P2_1/c, lies 70 meV per atom below the crystal."]}, "run_times": {"this_property": ["HSE06 single point with band energies (16 atoms, 30 k-points, bands at 7 k-points): 75 s on 16 vCPUs (Intel Xeon).", "r²SCAN+rVV10 single point with independent-particle optics (16 atoms, 36 k-points, 250 bands, k·p interpolation between the k-points): 4.3 min on 4 vCPUs (Intel Xeon).", "r²SCAN+rVV10 single point with independent-particle optics (16 atoms, 36 k-points, 1 k-point for the optics, 77 empty bands): 1.9 min on 4 vCPUs (Intel Xeon).", "Together these used 45 vCPU-minutes."]}}